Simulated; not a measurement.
{"formula": "Sc4FeRh3", "space_group": "I4/mmm", "property": "Bader charges", "method": {"name": "r²SCAN, with Bader's analysis of the density", "program": "our DFT code", "known_error": "In our tests on over 100 crystals, our DFT code's and VASP's mean charges of an element differed by 0.01 e in the median, and by about 0.3 e at most, in perchlorates, where our DFT code's match a calculation with all the electrons."}, "notes": ["Sites are numbered by element in the order of the structure's list, and are given only where an element's atoms differ by 0.05 e or more.", "A Bader charge is not an oxidation state: in a salt it's usually smaller, and in an alloy it also counts how the atoms share the space.", "Our own script averages the atoms' charges, and gives any maximum of the density on a bond between two like atoms of a non-metal or metalloid to those atoms.", "Electrons between the atoms, as in an electride, count as an atom's unless the density has a maximum there.", "The remaining notes are on the crystal's structure and ground state.", "r²SCAN puts the magnetic metals Cr, Fe and Co too low in energy beside many of their compounds, so one that has been made can seem unstable, most of all where that element is among its competing phases.", "r²SCAN can give a metal moments that are too large, or that the real one lacks, and can choose the wrong order."], "caution": "The crystal's structure or ground state is in some doubt; see the notes after the results.", "structure": {"cell": {"a": 4.561, "c": 12.748}, "sites": [["Sc", "8g", 0, 0.5, 0.1243], ["Fe", "2a", 0, 0, 0], ["Rh", "2b", 0, 0, 0.5], ["Rh", "4e", 0, 0, 0.248]], "relaxed_in": "r²SCAN", "starting_structure": "a calculated one from the Alexandria database"}, "values": {"mean_charges_e": {"Sc": 1.53, "Fe": -0.93, "Rh": -1.72}, "charges_of_unlike_sites_e": {"Rh1": -1.92, "Rh2": -1.62}, "mean_basin_volumes_Å3": {"Sc": 10.4, "Fe": 19.1, "Rh": 24.0}}, "ground_state": {"method": "r²SCAN", "program": "our DFT code", "energy_above_hull_meV_per_atom": 70, "magnetic_order": "antiferromagnetic", "kind_of_order_is_decided_in_this_method": false}, "notes_on_the_results": {"notes": ["The remaining notes are on the crystal's structure and ground state.", "The magnetic order is undecided, since the lowest states are too close to rank with confidence.", "The pattern of the opposed spins is in doubt, since the order that was lowest in rougher runs seems to lack a change of structure by which the ground state gained.", "In its magnetic order, a distortion strains the crystal by up to 1.5%, which is averaged out in the structure that is given."]}, "run_times": {"this_property": ["Our DFT code, r²SCAN single point with Bader charges, with its SCF unconverged (16 atoms, 320 k-points, spin-polarised): 16 min on 4 vCPUs (Intel Xeon).", "Our DFT code, r²SCAN single point with Bader charges (16 atoms, 320 k-points, spin-polarised): 9.7 min on 16 vCPUs (Intel Xeon).", "Together these used 3.7 vCPU-hours."]}}